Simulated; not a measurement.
{"formula": "Hf2CoGe", "space_group": "Amm2", "property": "Bader charges", "method": {"name": "r²SCAN, with Bader's analysis of the density", "program": "our DFT code", "known_error": "In our tests on over 100 crystals, our DFT code's and VASP's mean charges of an element differed by 0.01 e in the median, and by about 0.3 e at most, in perchlorates, where our DFT code's match a calculation with all the electrons."}, "notes": ["A Bader charge is not an oxidation state: in a salt it's usually smaller, and in an alloy it also counts how the atoms share the space.", "Our own script averages the atoms' charges, and gives any maximum of the density on a bond between two like atoms of a non-metal or metalloid to those atoms.", "Electrons between the atoms, as in an electride, count as an atom's unless the density has a maximum there.", "The values leave out spin–orbit coupling.", "The remaining notes are on the crystal's structure and ground state.", "r²SCAN puts the magnetic metals Cr, Fe and Co too low in energy beside many of their compounds, so one that has been made can seem unstable, most of all where that element is among its competing phases.", "r²SCAN can give a metal moments that are too large, or that the real one lacks, and can choose the wrong order."], "caution": "The crystal's structure or ground state is in some doubt; see the notes after the results.", "structure": {"cell": {"a": 3.832, "b": 3.62, "c": 9.961}, "sites": [["Hf", "2a", 0, 0, 0], ["Hf", "2b", 0.5, 0, 0.2894], ["Co", "2a", 0, 0, 0.7353], ["Ge", "2b", 0.5, 0, 0.5719]], "relaxed_in": "r²SCAN", "starting_structure": "a calculated one from the Alexandria database"}, "values": {"mean_charges_e": {"Hf": 1.48, "Co": -1.33, "Ge": -1.63}, "mean_basin_volumes_Å3": {"Hf": 14.8, "Co": 18.3, "Ge": 21.3}}, "ground_state": {"method": "r²SCAN", "program": "our DFT code", "energy_above_hull_meV_per_atom": 46, "magnetic_order": "antiferromagnetic"}, "notes_on_the_results": {"notes": ["The remaining notes are on the crystal's structure and ground state.", "A non-collinear magnetic order, of which none was calculated, is likely to be lower.", "In its magnetic order, a distortion shifts atoms by up to 0.02 Å, which is averaged out in the structure that is given."]}, "run_times": {"this_property": ["Our DFT code, r²SCAN single point with Bader charges (16 atoms, 1,152 k-points, spin-polarised): 16 min on 16 vCPUs (Intel Xeon)."]}}